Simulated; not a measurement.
{"formula": "RbSm(CO3)2", "space_group": "C2/c", "property": "surface energy and band edges", "of": {"face": "(1 1 0)", "termination": "O, with Rb at 1.02 Å beneath it as cut"}, "method": {"name": "r²SCAN on a slab, with HSE06 for the band edges that are marked so", "program": "our DFT code", "known_error": "In our tests on ten faces, ionisation energies were on average 0.4 eV off in HSE06 and 0.8 in r²SCAN, and up to 1.1 and 1.7 too low (MgO), and seven faces' affinities 0.3 and 0.4 eV off on average, and up to 0.9 and 1.2; the surface energy is untested."}, "notes": ["The band edges are the crystal's own, and leave out the face's states in the gap.", "The cut isn't flat, but goes round some atoms.", "The cut breaks 13.3 Rb–O (2.88 to 3.37 Å) and 4.4 Sm–O (2.35 Å) bonds per nm², for the two new faces together.", "The band edges leave out the 4f levels of Sm, which may really lie in the gap and set the ionisation energy or the affinity.", "The slab is bare and stoichiometric. A learned potential (PET-OMat) chose its cut and starting positions, from which r²SCAN relaxed it, with its middle held. A reconstruction may have been missed.", "The remaining notes are on the crystal's structure and ground state.", "Sm is calculated as trivalent, with its 4f electrons held in the core, so their moment and levels are left out. Its PAW file is pslibrary's, regenerated with an added f projector that was set by agreement with VASP.", "Sm's empty 4f level may really lie below the conduction band, and narrow the gap.", "The gap in r²SCAN is usually too narrow, unless a real 4f level lies inside it."], "values": {"surface_energy_J_per_m2": 0.51, "ionisation_energy_eV": 6.73, "electron_affinity_eV": 1.9, "ionisation_energy_hse06_eV": 7.65, "electron_affinity_hse06_eV": 1.54, "gap_at_face_eV": 4.2, "filled_surface_states_above_valence_top_eV": 0.64, "tensile_surface_stress_averaged_over_directions_N_per_m": 0.8, "outer_atoms_move_out_from_slab_middle_A": {"O": -0.09}}, "structure": {"cell": {"a": 8.803, "b": 9.589, "c": 7.154, "beta": 111.08}, "sites": [["Rb", "4e", 0, 0.1159, 0.25], ["Sm", "4e", 0, 0.5982, 0.25], ["C", "8f", 0.2279, 0.3786, 0.2531], ["O", "8f", 0.0865, 0.3829, 0.107], ["O", "8f", 0.1738, 0.2212, 0.73], ["O", "8f", 0.2407, 0.0212, 0.6198]], "relaxed_in": "r²SCAN", "starting_structure": "a calculated one from the Materials Project", "slab": {"atoms": 60, "thickness_A": 18.7, "surface_cell": {"a": 6.51, "b": 7.15, "gamma": 104.1}}}, "ground_state": {"method": "r²SCAN", "program": "our DFT code", "energy_above_hull_meV_per_atom": 0, "magnetic_order_without_4f_moments": "none"}, "run_times": {"this_property": ["The learned potential PET-OMat, first guess at the structure, which DFT may not use (20 atoms): 11 s on 4 vCPUs (AMD EPYC).", "The learned potential PET-OMat, screening and relaxations of candidate slabs, 3 runs (at most 128 atoms): from 3.1 min (1 face) to 16 min (13 faces) on 16 vCPUs (AMD EPYC), summing to 24 min.", "Our DFT code, r²SCAN relaxation in a fixed cell, 7 runs (cell with vacuum): from 20 s (40 atoms, 9 k-points, 6 steps) to 2.1 min (40 atoms, 6 k-points, 20 steps) on 16 vCPUs (Intel Xeon), summing to 5.7 min.", "Our DFT code, r²SCAN single point, 7 runs (cell with vacuum): from 14 s (40 atoms, 12 k-points) to 49 s (60 atoms, 12 k-points) on 16 vCPUs (Intel Xeon), summing to 3.2 min.", "Our DFT code, r²SCAN single point, 6 runs: from 13 s (20 atoms, 48 k-points) to 50 s (40 atoms, 4 k-points, cell with vacuum) on 4 vCPUs (Intel Xeon), summing to 3.2 min.", "Our DFT code, r²SCAN single point with band energies, 3 runs (60 atoms, bands at 20 k-points, cell with vacuum): from 50 s (12 k-points) to 64 s (16 k-points) on 16 vCPUs (Intel Xeon), summing to 2.8 min.", "Our DFT code, r²SCAN single point with band energies, 2 runs (20 atoms, bands at 1 k-point): 17 s (18 k-points) and 23 s (45 k-points) on 4 vCPUs (Intel Xeon).", "Our DFT code, HSE06 single point with band energies (20 atoms, 18 k-points, bands at 1 k-point): 49 s on 16 vCPUs (Intel Xeon).", "Our DFT code, HSE06 single point, 3 runs (40 atoms, 4 k-points, cell with vacuum): 7.0 to 12 min each on 16 vCPUs (Intel Xeon), summing to 29 min.", "Together these used 18 vCPU-hours.", "These runs were for 4 cuts of its faces together."]}}